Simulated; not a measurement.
{"formula": "K2MnSi3O8", "space_group": "P1", "property": "magnetocrystalline anisotropy and orbital moments", "method": {"name": "r²SCAN with spin–orbit coupling, in the projected form, by second variation", "program": "dft", "known_error": "On insulators with first-row d³ or high-spin d⁵ ions in our tests, it missed the measured anisotropy by up to 0.35 meV per magnetic atom. On eight of those in the DFT code, second variation missed by up to 0.13 meV, which was half of that crystal's measured value, and gave the wrong sign for one with a tiny anisotropy. r²SCAN has no unique form for spins that can tilt. On 60 random magnets with small cells, in the DFT code but with older PAW data and coarser k-meshes, the spin–orbit part in its multicollinear form, which we trust less, differed from the projected form's by a median of 21%, and had the other sign for 6. In the projected form, second variation came within 10% of self-consistent runs for 56 of the 58 of those that had both."}, "notes": ["These values belong to the calculated collinear order, which may well not be the real one, and another order would have others.", "The anisotropy is for 0 K, and includes the dipolar energy.", "An element's sites are numbered as they come in the structure.", "The remaining notes are on the crystal's structure and ground state.", "In our tests on oxides of divalent Mn or Ni, the gap in r²SCAN with a U was mostly too narrow, by up to 1.8 eV.", "r²SCAN+U can choose the wrong magnetic order, or give one to a crystal that really has none."], "caution": "Some of these results are doubtful; see the notes after them.", "structure": {"cell": {"a": 5.164, "b": 6.803, "c": 6.847, "alpha": 78.61, "beta": 68.37, "gamma": 68.12}, "sites": [["K", "1a", 0, 0, 0], ["K", "1a", 0.0672, 0.3796, 0.385], ["Mn", "1a", 0.7267, 0.5744, 0.961], ["Si", "1a", 0.3225, 0.7782, 0.4429], ["Si", "1a", 0.3914, 0.3961, 0.7782], ["Si", "1a", 0.6586, 0.983, 0.5867], ["O", "1a", 0.0048, 0.9703, 0.459], ["O", "1a", 0.1264, 0.3772, 0.9877], ["O", "1a", 0.2674, 0.6368, 0.6663], ["O", "1a", 0.4238, 0.643, 0.2493], ["O", "1a", 0.4593, 0.2345, 0.5978], ["O", "1a", 0.5623, 0.8925, 0.4255], ["O", "1a", 0.6088, 0.8672, 0.8142], ["O", "1a", 0.6983, 0.3598, 0.808]], "relaxed_in": "r²SCAN+U (U = 1.7 eV on Mn)", "starting_structure": "a guess, made by putting other elements into another crystal's structure, and relaxing or resizing it with learned potentials"}, "values": {"anisotropy_constant_MJ_per_m3": 0.0044, "anisotropy_energy_meV_per_magnetic_atom": 0.0056, "easy_axis": "[1 −0.70 −0.33]", "hard_axis": "[1 0.71 −0.30]", "direction_is_clear_of_the_known_error": false, "spin_magnetisation_T": 0.28}, "ground_state": {"method": "r²SCAN+U", "program": "dft", "energy_above_hull_meV_per_atom": 4, "magnetic_order": "ferromagnetic", "kind_of_order_is_decided_in_this_method": false}, "notes_on_the_results": {"notes": ["Spin–orbit coupling is added to the collinear state by second variation. In r²SCAN the spin moments within atomic spheres are Mn 4.01, O2 0.04, O4 0.04, O7 0.03, O8 0.05 μB. This calculation leaves out the U, so its moments and gap differ from the ground state's. Without spin–orbit coupling, and on a rough k-mesh, the gap is about 2.5 eV.", "The easiest direction comes out as [1 −0.70 −0.33]. Spins along [0.21 −0.28 1] cost 0.0056 meV per magnetic atom more, and along [1 0.71 −0.30], the hardest, 0.0188. The barrier between the first two is K = 0.0044 MJ/m³, to within about 0.0001 from the k-points and their smearing. K is less than semilocal functionals usually miss by in an insulator, so which direction is easier isn't settled.", "In meV per magnetic atom, the energy along [0.21 −0.28 1] less that along [1 −0.70 −0.33] is made of −0.0001 from spin–orbit coupling in second variation and +0.0058 from the dipolar fields between the atoms (without a sample's shape). Half the change in each element's spin–orbit energy is K +0.0002, Mn +0.0019, Si +0.0001, O −0.0020. That splits what two elements cause together equally between them, and would add up to the first part if second order were exact.", "Orbital moments projected on orthogonalised (Löwdin) atomic orbitals are all under 0.002 μB.", "The anisotropy field 2|K|/M would be 0.0389 T and the hardness 0.26, but no field, magnetic hardness or energy product is given as a value, since K's sign isn't settled.", "The elements' parts nearly cancel, so second variation may be far off a self-consistent result.", "The dipolar part is summed over the spin density of the run without spin–orbit coupling. It leaves out each atom's field on itself, taking an atom to be all the points that lie nearest to it. With touching spheres as the atoms, it would be −0.0044 meV per magnetic atom, in place of +0.0058.", "In its projected form, r²SCAN sees the spin density only along the direction that is being tested, so a tilt of the spins away from that direction has no exchange field.", "The finest k-mesh has 480 points, with a smearing of 0.05 eV. The directions are compared by their free energies at that smearing. The PAW data and the cutoff, of 594 eV, are the defaults of the DFT code.", "The remaining notes are on the crystal's structure and ground state.", "The magnetic order is undecided, since the lowest states are too close to rank with confidence.", "The gap depends on the order: in r²SCAN+U and on the same k-points, another state, with opposed spins and no net moment, has a gap that is 0.20 eV wider."]}, "run_times": {"this_property": ["r²SCAN single point (14 atoms, 60 k-points, spin-polarised): 56 s on 4 vCPUs (Intel Xeon).", "NumPy and SciPy, dipolar sum over the spin density: 12 s on 4 vCPUs (Intel Xeon).", "r²SCAN single point with force-theorem magnetic anisotropy, continued from the converged state (14 atoms, 60 k-points, 480-point k-mesh for the non-self-consistent bands, spin-polarised): 6.7 min on 4 vCPUs (Intel Xeon).", "Together these used 31 vCPU-minutes."]}}